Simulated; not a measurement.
{"formula": "Na2Nb2(P2O7)3", "space_group": "P6_3/m", "property": "surface energy and band edges", "of": {"face": "(1 0 -1 0)", "termination": "half a plane of Na, with 2 P at 0.18 Å beneath it as cut"}, "method": {"name": "r²SCAN on a slab", "program": "dft"}, "notes": ["The cut leaves half of one plane on each side, and a face that ends in a whole plane can have very different values.", "The cut breaks 8.7 Na–O (2.34 to 2.37 Å) and 3.5 P–O (1.55 Å) bonds per nm², for the two new faces together.", "The slab is bare and stoichiometric. A learned potential (PET-OMat) chose its cut and starting positions, from which r²SCAN relaxed it, with its middle held.", "The remaining notes are on the crystal's structure and ground state.", "In a wide-gap oxide of Ti, V, Nb, Ta, Mo or W, the gap in r²SCAN is typically 0 to 15% below the measured edge of absorption, by our tests."], "caution": "Some of these results are doubtful; see the notes after them.", "structure": {"cell": {"a": 9.098, "c": 12.652}, "sites": [["Na", "2a", 0, 0, 0.25], ["Na", "2b", 0, 0, 0], ["Nb", "4f", "1/3", "2/3", 0.0264], ["P", "12i", 0.0223, 0.36, 0.6346], ["O", "6h", 0.4432, 0.3786, 0.25], ["O", "12i", 0.0419, 0.2096, 0.6265], ["O", "12i", 0.1433, 0.5104, 0.5647], ["O", "12i", 0.1612, 0.6771, 0.1134]], "relaxed_in": "r²SCAN", "starting_structure": "a calculated one from the Materials Project", "slab": {"atoms": 186, "thickness_A": 23.6, "surface_cell": {"a": 9.1, "b": 12.65, "gamma": 90.0}}}, "values": {"surface_energy_J_per_m2": null, "ionisation_energy_eV": null, "electron_affinity_eV": null}, "ground_state": {"method": "r²SCAN", "program": "dft", "energy_above_hull_meV_per_atom": 0, "magnetic_order": "none"}, "notes_on_the_results": {"notes": ["More than 3.5 Å below the face, neighbouring atoms move 0.7 Å against each other as the slab relaxes, so it may no longer be a piece of this crystal. So its figures are unreliable, and none is given as a value."], "on_the_method": {"known_error": "None applies, since it gives no value."}}, "run_times": {"this_property": ["The learned potential PET-OMat, first guess at the structure, which DFT may not use (62 atoms): 17 s on 4 vCPUs (AMD EPYC).", "The learned potential PET-OMat, screening and relaxations of candidate slabs, 6 runs: from 13 s (at most 128 atoms) to 29 min (at most 200 atoms, 6 faces) on 16 vCPUs (AMD EPYC), summing to 65 min.", "r²SCAN single point, 24 runs: from 14 s (62 atoms, 24 k-points) to 17 min (186 atoms, 24 k-points, cell with vacuum) on 16 vCPUs (Intel Xeon), summing to 88 min.", "r²SCAN relaxation in a fixed cell, 6 runs (4 k-points, cell with vacuum): from 2.8 min (124 atoms, 11 steps) to 8.5 min (248 atoms, 10 steps) on 16 vCPUs (Intel Xeon), summing to 35 min.", "r²SCAN single point with band energies, 4 runs: from 19 s (62 atoms, 18 k-points, bands at 1 k-point) to 11 min (310 atoms, 4 k-points, bands at 12 k-points, cell with vacuum) on 16 vCPUs (Intel Xeon), summing to 24 min.", "r²SCAN single point with band energies (62 atoms, 2×2×2 k-mesh, bands at 1 k-point): 35 s on 4 vCPUs (Intel Xeon).", "HSE06 single point (62 atoms, 2×2×2 k-mesh): 31 s on 32 vCPUs (Intel Xeon).", "HSE06 single point, 2 runs (cell with vacuum): 3.6 min (124 atoms, 2 k-points) and 7.2 min (186 atoms, 1 k-point) on 16 vCPUs (Intel Xeon).", "Together these used 60 vCPU-hours.", "These runs were for 7 cuts of its faces together."]}}